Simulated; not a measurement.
{"formula": "Sr2Mg5Al5", "space_group": "Pmmm", "property": "plasma frequency and Fermi velocity", "method": {"name": "r²SCAN", "program": "The DFT code and BoltzTraP2 26.3.1", "known_error": "In our tests on 28 metals, its plasma frequencies missed the measured ones by 13% in the median and were mostly too high, most of all in the magnets Fe and FeSn, at 1.7 and 2.6 times the measured."}, "notes": ["BoltzTraP2 interpolated the bands from 850 irreducible k-points. The sums over the Fermi surface are at 300 K, without spin–orbit coupling. The plasma frequency is Drude's, unscreened. All electrons are taken to have one mean free path λ, which isn't calculated. Correlations that make electrons heavier are left out."], "values": {"plasma_frequency_eV": 4.89, "rms_fermi_velocity_1e5_m_per_s": 7.47, "resistivity_times_mean_free_path_1e-16_ohm_m2": 16.4, "lowest_plasma_frequency_eV": 4.11, "highest_plasma_frequency_eV": 5.37, "resistivity_times_mean_free_path_along_best_axis_1e-16_ohm_m2": 13.7, "resistivity_times_mean_free_path_along_worst_axis_1e-16_ohm_m2": 21.9}, "structure": {"cell": {"a": 4.679, "b": 5.873, "c": 10.248}, "sites": [["Sr", "1a", 0, 0, 0], ["Sr", "1g", 0, 0.5, 0.5], ["Mg", "1d", 0.5, 0, 0.5], ["Mg", "2q", 0, 0, 0.3251], ["Mg", "2r", 0, 0.5, 0.1651], ["Al", "1f", 0.5, 0.5, 0], ["Al", "4v", 0.5, 0.2484, 0.242]], "relaxed_in": "r²SCAN", "starting_structure": "a calculated one from the Alexandria database"}, "ground_state": {"method": "r²SCAN", "program": "dft", "energy_above_hull_meV_per_atom": 52, "magnetic_order": "none"}, "notes_on_the_results": {"notes": ["The plasma frequency is 5.37 eV along b, 5.11 along a and 4.11 along c, with a root mean square of 4.89. On their own k-mesh, these sums have 0.39 states per eV and atom at the Fermi level.", "The resistivity times λ is 13.7 × 10⁻¹⁶ Ω m² along b, 15.4 along a and 21.9 along c, with a harmonic mean of 16.4."]}, "run_times": {"this_property": ["r²SCAN single point with band energies, 7 runs (12 atoms, 168 k-points): from 8 s (bands at 320 k-points) to 31 s (bands at 850 k-points) on 16 vCPUs, summing to 1.7 min.", "BoltzTraP2, band interpolation and Boltzmann transport, 4 runs (12 atoms, 8 bands): from 8 s (60 irreducible k-points) to 14 s (850 irreducible k-points) on 4 vCPUs (AMD EPYC), summing to 39 s.", "Together these used 30 vCPU-minutes."]}}